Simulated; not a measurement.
{"material": "P6₃/mmc Zr(0001) on P-3m1 Zr₅Te₆(10-11)", "family": "joints between two conductors", "design": {"substrate": "Zr5Te6", "film": "Zr", "fit": 1}, "method": "One abrupt interface between two stoichiometric slabs in vacuum, at 0 K, with the film strained to the substrate. Indices are on the axes of each space group's standard setting. Each crystal was relaxed beforehand in r²SCAN+rVV10 in VASP. The learned potential PET-MAD ranked its faces and endings, and with D3 chose the arrangement, and but for magnetic metals and some other magnets set the film's thinning and inner displacements and each slab's far face, which DFT holds as they are. r²SCAN+rVV10 in our DFT code (PAW, 480 eV, dipole correction) relaxed up to 6 Å on each side of the interface, and the same atoms of each slab alone, for up to three pairs of endings. The values are those of the pair with the highest work of separation less the cost of its two cuts, which is the potential's less what the bare slabs gain in DFT.", "check_against_measurements": {"summary": "The works were compared with published values for 30 pairs. The 6 pairs of solid elements, whose values rest on estimated surface energies, were 0.27 J/m² off (root mean square), but the 24 of a metal on a carbide, nitride or boride, mostly measured as liquid drops and then raised by 28% (the median by which the solid metals' calculated surface energies exceed their liquids' measured surface tensions), were 1.3 J/m² too high on average, and their differences hardly beat predicting none (1.15 against 1.26 J/m²). The work functions of 41 faces, nearly all of elements, were 0.31 eV off, and 0.11 eV too low on average. Works between other compounds, and the distance, are unchecked. About a fifth of the library was added after this comparison: most of its magnets, ordered alloys and semimetals, every crystal of over 24 atoms, and those with Pr, Nd or a noble gas.", "properties": {"work of separation": {"bar": "missed, with an error in a change of 1.18 J/m², against a bar of 0.45 and 1.44 for predicting no change", "least_change_taken_as_resolved": "1.45 J/m²"}, "contact potential": {"bar": "missed, with an error in a change of 0.41 eV, against a bar of 0.30 and 0.82 for predicting no change", "least_change_taken_as_resolved": "0.45 eV"}}}, "warnings": ["Only those faces of Zr₅Te₆ that have small cells were tried, so it may have one of lower energy.", "Nothing tests how far the two crystals would react in time, or whether this interface could be grown. Other faces, endings or oxygen contents can give very different values."], "caution": "Some of these results are doubtful; see the notes after them.", "substrate": {"formula": "Zr5Te6", "space_group": "P-3m1", "lattice_lengths_A": [11.77, 11.77, 7.124], "face": "(10-11)", "cells_in_the_ending": 1, "outer_planes_before_relaxing": "ZrTe₂, Te at 0.4 Å, Zr₂ at 1.4 Å, Te₅ at 1.9 Å (the cut goes through a plane of Zr₂Te₄, and leaves it partly filled, with ZrTe₂)", "on_the_relaxed_bare_face": "each element's outermost atom lies at a depth of 0.0 Å for Te and 0.8 Å for Zr", "bare_work_function_eV": 4.08}, "film": {"formula": "Zr", "space_group": "P6_3/mmc", "lattice_lengths_A": [3.236, 3.236, 5.14], "face": "(0001)", "cells_in_the_ending": 1, "outer_planes_before_relaxing": "Zr, Zr at 2.6 Å", "note": "The lattice lengths are the unstrained crystal's, and the bare levels the strained film's.", "bare_work_function_eV": 4.39}, "fit": "16 cells of Zr(0001) on 1 of Zr₅Te₆(10-11), with [10-10] along [1-210], in 146.4 Å² and 146 atoms; the film is strained by +5.0% and −3.9% in the plane and −1.0% along its normal", "values": {"work_of_separation_J_per_m2": 1.91, "shortest_distance_across_A": 2.73, "contact_potential_eV": 0.31}, "standard_errors": {}, "definitions": {"work_of_separation_J_per_m2": "The energy to part the interface into two relaxed slabs, with the film still strained.", "shortest_distance_across_A": "The shortest distance between an atom of the substrate and one of the film.", "contact_potential_eV": "The film's work function less the substrate's, on the bare faces that join."}, "search": ["the learned potential PET-MAD, with D3's dispersion, relaxed 32 placings, and has a work of separation of 2.09 J/m² for this one", "Zr₅Te₆ ends, before relaxing and in one cell of its face, in ZrTe₂, Te at 0.4 Å, Zr₂ at 1.4 Å, Te₅ at 1.9 Å (the cut goes through a plane of Zr₂Te₄, and leaves it partly filled, with ZrTe₂)", "Zr ends, before relaxing and in one cell of its face, in Zr, Zr at 2.6 Å"], "other_endings": [], "bonding": "shortest distance across 2.73 Å (Zr–Zr, the film's atom first); contacts within 1.17 times their covalent radii and 0.7 Å of both atoms' shortest: Zr–Zr 12.3 per nm² at 2.73–3.69 Å, Zr–Te 18.4 per nm² at 2.79–3.56 Å", "structure": {"cell_A": [[11.77, 0.0, 0.0], [5.885, 12.436, 0.0], [0.0, 0.0, 38.4]], "symbols": "Te Te Zr Te Zr Zr Te Te Te Te Te Zr Zr Zr Te Zr Zr Zr Te Zr Zr Zr Te Te Te Te Te Zr Zr Te Te Te Zr Zr Te Te Te Zr Zr Te Te Te Te Te Zr Zr Zr Te Zr Zr Zr Te Zr Zr Zr Te Te Te Te Te Zr Zr Te Zr Te Te Zr Zr Zr Zr Zr Zr Zr Zr Zr Zr Zr Zr Zr Zr Zr Zr Zr Zr Zr Zr Zr Zr Zr Zr Zr Zr Zr Zr Zr Zr Zr Zr Zr Zr Zr Zr Zr Zr Zr Zr Zr Zr Zr Zr Zr Zr Zr Zr Zr Zr Zr Zr Zr Zr Zr Zr Zr Zr Zr Zr Zr Zr Zr Zr Zr Zr Zr Zr Zr Zr Zr Zr Zr Zr Zr Zr Zr Zr Zr Zr", "substrate_atoms": 66, "positions_from_the_learned_potential_A": [[4.18, 8.75, 7.55], [11.54, 3.15, 7.9], [4.11, 6.02, 8.35], [3.83, 3.25, 7.92], [1.83, 1.6, 9.14], [9.85, 1.41, 9.31], [9.81, 11.82, 9.36], [13.71, 11.71, 9.46], [5.94, 11.71, 9.4], [13.44, 6.12, 9.67], [9.73, 6.21, 9.66], [5.75, 8.88, 10.07], [9.56, 9.12, 10.21], [14.3, 8.92, 9.96], [6.05, 5.9, 10.25], [11.68, 4.05, 10.86], [3.52, 4.12, 10.76], [8.31, 4.05, 10.88], [5.92, 2.26, 11.26], [7.94, 11.45, 11.59], [15.72, 11.36, 11.59], [11.68, 11.83, 11.75], [9.92, 1.96, 12.0], [1.91, 2.03, 11.88], [11.86, 8.87, 11.8], [7.73, 8.61, 12.27], [4.05, 8.53, 12.31], [10.04, 6.6, 12.52], [13.53, 6.57, 12.53], [3.96, 4.95, 13.56], [7.81, 4.95, 13.56], [5.89, 11.83, 13.72], [4.28, 2.04, 13.74], [7.49, 2.04, 13.74], [11.77, 4.68, 13.75], [13.74, 11.51, 13.76], [9.79, 11.59, 13.9], [7.66, 9.96, 14.94], [15.89, 9.86, 15.04], [9.8, 7.87, 15.32], [13.75, 7.73, 15.52], [6.06, 7.67, 15.49], [1.86, 2.04, 15.45], [9.85, 2.09, 15.53], [5.81, 4.72, 15.7], [9.64, 5.07, 16.02], [14.07, 4.9, 15.86], [5.92, 1.79, 16.13], [11.75, 0.03, 16.54], [3.54, 0.11, 16.74], [14.22, 12.26, 16.48], [11.57, 10.59, 16.78], [8.11, 7.61, 17.79], [4.29, 7.1, 17.56], [11.26, 7.75, 17.81], [16.12, 10.23, 17.97], [7.75, 10.5, 17.77], [11.83, 4.77, 18.07], [7.58, 4.72, 18.04], [4.06, 4.22, 18.07], [9.99, 2.57, 18.28], [1.78, 2.4, 18.24], [7.8, 0.92, 19.07], [13.41, 10.42, 18.83], [11.67, 0.67, 19.62], [13.74, 7.49, 19.1], [6.63, 0.52, 30.85], [4.79, 0.52, 28.44], [6.58, 0.51, 25.84], [4.64, 0.58, 23.39], [11.91, 12.41, 21.01], [0.75, 0.52, 30.85], [10.68, 0.52, 28.44], [0.69, 0.51, 25.84], [10.94, 0.57, 23.18], [2.52, 0.15, 20.76], [9.57, 2.08, 30.85], [7.73, 2.07, 28.44], [9.52, 2.07, 25.84], [7.57, 2.0, 23.38], [9.43, 2.23, 21.2], [6.63, 3.63, 30.85], [4.79, 3.63, 28.44], [6.58, 3.62, 25.84], [4.93, 3.73, 23.23], [6.7, 3.38, 20.6], [3.69, 2.08, 30.85], [1.85, 2.07, 28.44], [3.63, 2.07, 25.84], [1.99, 2.0, 23.35], [3.86, 2.42, 20.63], [12.52, 3.63, 30.85], [10.68, 3.63, 28.44], [12.46, 3.62, 25.84], [10.87, 3.82, 23.32], [12.44, 3.26, 20.85], [9.57, 5.19, 30.85], [7.73, 5.18, 28.44], [9.52, 5.18, 25.84], [7.96, 5.05, 22.94], [9.57, 5.11, 20.13], [3.69, 5.19, 30.85], [13.62, 5.18, 28.44], [3.63, 5.18, 25.84], [13.76, 5.02, 23.32], [3.58, 5.42, 20.72], [12.52, 6.74, 30.85], [10.68, 6.74, 28.44], [12.46, 6.73, 25.84], [10.59, 6.86, 23.45], [12.22, 6.29, 21.14], [9.57, 8.3, 30.85], [7.73, 8.29, 28.44], [9.52, 8.29, 25.84], [7.61, 8.2, 23.24], [9.4, 7.92, 20.74], [6.63, 6.74, 30.85], [4.79, 6.74, 28.44], [6.58, 6.73, 25.84], [4.9, 6.72, 23.26], [6.59, 6.63, 20.5], [15.46, 8.3, 30.85], [13.62, 8.29, 28.44], [15.4, 8.29, 25.84], [13.77, 8.12, 23.38], [4.04, 8.5, 20.75], [12.52, 9.85, 30.85], [10.68, 9.85, 28.44], [12.46, 9.84, 25.84], [10.49, 10.0, 23.03], [12.57, 9.37, 21.14], [6.63, 9.85, 30.85], [4.79, 9.85, 28.44], [6.58, 9.84, 25.84], [4.85, 9.88, 23.29], [6.88, 9.78, 20.53], [15.46, 11.4, 30.85], [13.62, 11.4, 28.44], [15.4, 11.4, 25.84], [13.64, 11.36, 23.38], [15.43, 11.49, 20.87], [9.57, 11.4, 30.85], [7.73, 11.4, 28.44], [9.52, 11.4, 25.84], [7.72, 11.28, 23.36], [10.18, 10.37, 19.39]], "relaxed_positions_A": [[4.18, 8.75, 7.55], [11.54, 3.15, 7.9], [4.11, 6.02, 8.35], [3.83, 3.25, 7.92], [1.83, 1.6, 9.14], [9.85, 1.41, 9.31], [9.81, 11.82, 9.36], [13.71, 11.71, 9.46], [5.94, 11.71, 9.4], [13.44, 6.12, 9.67], [9.73, 6.21, 9.66], [5.75, 8.88, 10.07], [9.56, 9.12, 10.21], [14.3, 8.92, 9.96], [6.05, 5.9, 10.25], [11.68, 4.05, 10.86], [3.52, 4.12, 10.76], [8.31, 4.05, 10.88], [5.92, 2.26, 11.26], [7.94, 11.45, 11.59], [15.72, 11.36, 11.59], [11.68, 11.83, 11.75], [9.92, 1.96, 12.0], [1.91, 2.03, 11.88], [11.86, 8.87, 11.8], [7.73, 8.61, 12.27], [4.05, 8.53, 12.31], [10.04, 6.6, 12.52], [13.53, 6.57, 12.53], [3.96, 4.95, 13.56], [7.81, 4.95, 13.56], [5.89, 11.83, 13.72], [4.28, 2.04, 13.74], [7.49, 2.04, 13.74], [11.77, 4.68, 13.75], [13.74, 11.53, 13.77], [9.79, 11.61, 13.87], [7.66, 10.02, 14.99], [15.93, 9.91, 15.05], [9.8, 7.88, 15.33], [13.79, 7.77, 15.47], [6.09, 7.69, 15.52], [1.84, 2.1, 15.45], [9.88, 2.14, 15.49], [5.83, 4.76, 15.71], [9.6, 5.09, 15.98], [14.07, 4.94, 15.85], [5.89, 1.8, 16.1], [11.77, 0.05, 16.53], [3.47, 0.15, 16.68], [14.26, 12.34, 16.47], [11.54, 10.63, 16.76], [8.09, 7.64, 17.81], [4.35, 7.1, 17.6], [11.27, 7.83, 17.85], [16.11, 10.3, 17.95], [7.75, 10.57, 17.87], [11.78, 4.84, 18.13], [7.64, 4.75, 18.09], [4.08, 4.21, 18.04], [9.99, 2.58, 18.26], [1.72, 2.45, 18.25], [7.74, 0.99, 19.04], [13.4, 10.5, 18.78], [11.62, 0.7, 19.67], [13.77, 7.56, 19.04], [6.6, 0.41, 30.84], [4.76, 0.41, 28.44], [6.54, 0.4, 25.84], [4.57, 0.43, 23.37], [12.01, 12.43, 21.08], [0.71, 0.41, 30.84], [10.64, 0.41, 28.44], [0.66, 0.4, 25.84], [11.02, 0.5, 23.08], [2.42, 0.11, 20.79], [9.54, 1.97, 30.84], [7.7, 1.97, 28.44], [9.49, 1.96, 25.84], [7.51, 1.93, 23.36], [9.4, 2.19, 21.2], [6.6, 3.52, 30.84], [4.76, 3.52, 28.44], [6.54, 3.51, 25.84], [4.86, 3.61, 23.21], [6.64, 3.42, 20.61], [3.66, 1.97, 30.84], [1.82, 1.97, 28.44], [3.6, 1.96, 25.84], [2.05, 1.92, 23.31], [3.83, 2.32, 20.6], [12.48, 3.52, 30.84], [10.64, 3.52, 28.44], [12.43, 3.51, 25.84], [10.78, 3.72, 23.33], [12.41, 3.32, 20.89], [9.54, 5.08, 30.84], [7.7, 5.07, 28.44], [9.49, 5.07, 25.84], [7.81, 4.98, 23.03], [9.57, 5.1, 20.31], [3.66, 5.08, 30.84], [13.59, 5.07, 28.44], [3.6, 5.07, 25.84], [13.7, 4.97, 23.33], [3.51, 5.32, 20.71], [12.48, 6.63, 30.84], [10.64, 6.63, 28.44], [12.43, 6.62, 25.84], [10.55, 6.74, 23.41], [12.24, 6.37, 21.08], [9.54, 8.19, 30.84], [7.7, 8.18, 28.44], [9.49, 8.18, 25.84], [7.54, 8.12, 23.24], [9.42, 7.94, 20.76], [6.6, 6.63, 30.84], [4.76, 6.63, 28.44], [6.54, 6.62, 25.84], [4.85, 6.63, 23.24], [6.56, 6.61, 20.51], [15.43, 8.19, 30.84], [13.59, 8.18, 28.44], [15.37, 8.18, 25.84], [13.75, 8.07, 23.36], [4.06, 8.43, 20.76], [12.48, 9.74, 30.84], [10.64, 9.74, 28.44], [12.43, 9.73, 25.84], [10.45, 9.85, 23.07], [12.6, 9.42, 21.15], [6.6, 9.74, 30.84], [4.76, 9.74, 28.44], [6.54, 9.73, 25.84], [4.79, 9.84, 23.3], [6.85, 9.7, 20.57], [15.43, 11.3, 30.84], [13.59, 11.29, 28.44], [15.37, 11.29, 25.84], [13.65, 11.34, 23.41], [15.38, 11.5, 20.84], [9.54, 11.3, 30.84], [7.7, 11.29, 28.44], [9.49, 11.29, 25.84], [7.71, 11.13, 23.34], [10.23, 10.45, 19.45]], "largest_force_eV_per_A": 0.063}, "notes_on_the_results": {"warnings": ["The joined cell has rearranged, moving an atom of Zr in Zr by 1.8 Å, and another search could end elsewhere."]}, "run_times": ["structure search with the learned potential PET-MAD and D3 (146 atoms): 326 s on 16 vCPUs (AMD EPYC).", "r²SCAN+rVV10 relaxation of a slab in our DFT code, 2 runs (66 to 146 atoms): 209 to 569 s each on 16 vCPUs (Intel Xeon).", "r²SCAN+rVV10 single point of a slab in our DFT code (146 atoms): 443 s on 60 vCPUs (Intel Xeon).", "r²SCAN+rVV10 single point of a slab in our DFT code (66 atoms): 156 s on 16 vCPUs (Intel Xeon).", "r²SCAN+rVV10 relaxation of a slab in our DFT code (80 atoms): 489 s on 16 vCPUs (Intel Xeon).", "r²SCAN+rVV10 single point of a slab in our DFT code (80 atoms): 1,158 s on 16 vCPUs (Intel Xeon)."]}